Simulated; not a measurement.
{"series": "exchange with a surface group, as the reaction changes (crystal: Al₀.₂₅Ga₀.₇₅N; face: (0001); cover of the other sites: H; other atom's group: H; at a surface Ga atom, with one top atom in four uncovered)", "what_changes": "the reaction", "about": "These values are gathered from the members' own records, and the series may have further members that aren't given here. A pair of members is compared in the methods that have both. The methods disagree on it if two put it in opposite orders, each by more than any stated margin, and it's otherwise too close to tell if one is within that margin. Signs are counted likewise. A percentage is null where the mean size is within the margin. Agreement between methods doesn't show that they're right.", "quantities": [{"quantity": "the barrier from the lowest earlier minimum on the surface to the saddle, in eV", "methods_and_checks": ["Plane-wave PAW DFT on slabs in the DFT code, with no zero-point terms. A learned potential proposed the structures, r²SCAN+rVV10 converged them, and any other method is a single point on those. This sort of step hasn't been checked against measurements. Where 17 of our saddles' energies from the gas were set against experiments, mostly for small molecules on silicon and metals, r²SCAN+rVV10 was off by 0.38 eV on average (70% of their mean size), and too low in 16. On the same structures the error was 0.30 eV (55%) in rev-vdW-DF2, 0.28 eV (51%) in RPBE. RPBE has no dispersion term, so can put a state that dispersion binds, as it does a large adsorbed molecule, far too high. The methods' agreement is therefore also counted without it."], "members": [{"member": "Mg(C₅H₅)₂(g) + NH₂* → NH(MgC₅H₅)* + C₅H₆(g)", "note": "Its own record lists a doubt. Its path starts with one bond already parted, for which no saddle was located. Its path starts with a bond already parted, so its barrier may be only a later part's.", "r²SCAN+rVV10": 2.08, "HSE06-D3(BJ)": 2.12, "rev-vdW-DF2": 1.94, "RPBE": 1.8, "ωB97M-V": 2.21}, {"member": "NH₃(g) + CH₃* → NH₂* + CH₄(g)", "note": "Its own record lists a doubt.", "r²SCAN+rVV10": 1.56, "HSE06-D3(BJ)": 1.63, "rev-vdW-DF2": 1.51, "RPBE": 1.55, "ωB97M-V": 1.74}], "agreement": {"margin": 0.03, "all methods but RPBE": {"on_each_member's_sign": {"agree": 2, "disagree": 0}, "on_each_pair's_order": {"agree": 1, "disagree": 0}}, "all methods": {"on_each_member's_sign": {"agree": 2, "disagree": 0}, "on_each_pair's_order": {"agree": 1, "disagree": 0}}, "HSE06-D3(BJ) against r²SCAN+rVV10": {"on_each_member's_sign": {"agree": 2, "disagree": 0}, "on_each_pair's_order": {"agree": 1, "disagree": 0}, "mean_difference": 0.055, "mean_absolute_difference_as_percent_of_the_mean_size": 3.0, "mean_absolute_difference_in_changes_between_members_as_percent_of_their_mean_size": 5.8}, "rev-vdW-DF2 against r²SCAN+rVV10": {"on_each_member's_sign": {"agree": 2, "disagree": 0}, "on_each_pair's_order": {"agree": 1, "disagree": 0}, "mean_difference": -0.095, "mean_absolute_difference_as_percent_of_the_mean_size": 5.2, "mean_absolute_difference_in_changes_between_members_as_percent_of_their_mean_size": 17.3}, "ωB97M-V against r²SCAN+rVV10": {"on_each_member's_sign": {"agree": 2, "disagree": 0}, "on_each_pair's_order": {"agree": 1, "disagree": 0}, "mean_difference": 0.155, "mean_absolute_difference_as_percent_of_the_mean_size": 8.5, "mean_absolute_difference_in_changes_between_members_as_percent_of_their_mean_size": 9.6}, "RPBE against r²SCAN+rVV10": {"on_each_member's_sign": {"agree": 2, "disagree": 0}, "on_each_pair's_order": {"agree": 1, "disagree": 0}, "mean_difference": -0.145, "mean_absolute_difference_as_percent_of_the_mean_size": 8.0, "mean_absolute_difference_in_changes_between_members_as_percent_of_their_mean_size": 51.9}}}, {"quantity": "the largest rise on the whole way from the reactants to the products, any desorption included, in eV", "methods_and_checks": ["Plane-wave PAW DFT on slabs in the DFT code, with no zero-point terms. A learned potential proposed the structures, r²SCAN+rVV10 converged them, and any other method is a single point on those. This sort of step hasn't been checked against measurements. Where 17 of our saddles' energies from the gas were set against experiments, mostly for small molecules on silicon and metals, r²SCAN+rVV10 was off by 0.38 eV on average (70% of their mean size), and too low in 16. On the same structures the error was 0.30 eV (55%) in rev-vdW-DF2, 0.28 eV (51%) in RPBE. RPBE has no dispersion term, so can put a state that dispersion binds, as it does a large adsorbed molecule, far too high. The methods' agreement is therefore also counted without it."], "members": [{"member": "Mg(C₅H₅)₂(g) + NH₂* → NH(MgC₅H₅)* + C₅H₆(g)", "note": "Its own record lists a doubt. Its path starts with one bond already parted, for which no saddle was located. Its path starts with a bond already parted, so its barrier may be only a later part's.", "r²SCAN+rVV10": 2.08, "HSE06-D3(BJ)": 2.12, "rev-vdW-DF2": 1.94, "RPBE": 1.8, "ωB97M-V": 2.21}, {"member": "NH₃(g) + CH₃* → NH₂* + CH₄(g)", "note": "Its own record lists a doubt.", "r²SCAN+rVV10": 1.56, "HSE06-D3(BJ)": 1.63, "rev-vdW-DF2": 1.51, "RPBE": 1.55, "ωB97M-V": 1.74}], "agreement": {"margin": 0.03, "all methods but RPBE": {"on_each_member's_sign": {"agree": 2, "disagree": 0}, "on_each_pair's_order": {"agree": 1, "disagree": 0}}, "all methods": {"on_each_member's_sign": {"agree": 2, "disagree": 0}, "on_each_pair's_order": {"agree": 1, "disagree": 0}}, "HSE06-D3(BJ) against r²SCAN+rVV10": {"on_each_member's_sign": {"agree": 2, "disagree": 0}, "on_each_pair's_order": {"agree": 1, "disagree": 0}, "mean_difference": 0.055, "mean_absolute_difference_as_percent_of_the_mean_size": 3.0, "mean_absolute_difference_in_changes_between_members_as_percent_of_their_mean_size": 5.8}, "rev-vdW-DF2 against r²SCAN+rVV10": {"on_each_member's_sign": {"agree": 2, "disagree": 0}, "on_each_pair's_order": {"agree": 1, "disagree": 0}, "mean_difference": -0.095, "mean_absolute_difference_as_percent_of_the_mean_size": 5.2, "mean_absolute_difference_in_changes_between_members_as_percent_of_their_mean_size": 17.3}, "ωB97M-V against r²SCAN+rVV10": {"on_each_member's_sign": {"agree": 2, "disagree": 0}, "on_each_pair's_order": {"agree": 1, "disagree": 0}, "mean_difference": 0.155, "mean_absolute_difference_as_percent_of_the_mean_size": 8.5, "mean_absolute_difference_in_changes_between_members_as_percent_of_their_mean_size": 9.6}, "RPBE against r²SCAN+rVV10": {"on_each_member's_sign": {"agree": 2, "disagree": 0}, "on_each_pair's_order": {"agree": 1, "disagree": 0}, "mean_difference": -0.145, "mean_absolute_difference_as_percent_of_the_mean_size": 8.0, "mean_absolute_difference_in_changes_between_members_as_percent_of_their_mean_size": 51.9}}}, {"quantity": "the saddle's energy from the gas, in eV", "methods_and_checks": ["Plane-wave PAW DFT on slabs in the DFT code, with no zero-point terms. A learned potential proposed the structures, r²SCAN+rVV10 converged them, and any other method is a single point on those. This sort of step hasn't been checked against measurements. Where 17 of our saddles' energies from the gas were set against experiments, mostly for small molecules on silicon and metals, r²SCAN+rVV10 was off by 0.38 eV on average (70% of their mean size), and too low in 16. On the same structures the error was 0.30 eV (55%) in rev-vdW-DF2, 0.28 eV (51%) in RPBE. RPBE has no dispersion term, so can put a state that dispersion binds, as it does a large adsorbed molecule, far too high. The methods' agreement is therefore also counted without it."], "members": [{"member": "Mg(C₅H₅)₂(g) + NH₂* → NH(MgC₅H₅)* + C₅H₆(g)", "note": "Its own record lists a doubt. Its path starts with one bond already parted, for which no saddle was located. Its path starts with a bond already parted, so its barrier may be only a later part's.", "r²SCAN+rVV10": 0.39, "HSE06-D3(BJ)": 0.14, "rev-vdW-DF2": 0.44, "RPBE": 1.72, "ωB97M-V": 0.38}, {"member": "NH₃(g) + CH₃* → NH₂* + CH₄(g)", "note": "Its own record lists a doubt.", "r²SCAN+rVV10": -0.53, "HSE06-D3(BJ)": -0.44, "rev-vdW-DF2": -0.33, "RPBE": 0.3, "ωB97M-V": -0.35}], "agreement": {"margin": 0.03, "all methods but RPBE": {"on_each_member's_sign": {"agree": 2, "disagree": 0}, "on_each_pair's_order": {"agree": 1, "disagree": 0}}, "all methods": {"on_each_member's_sign": {"agree": 1, "disagree": 1}, "on_each_pair's_order": {"agree": 1, "disagree": 0}}, "HSE06-D3(BJ) against r²SCAN+rVV10": {"on_each_member's_sign": {"agree": 2, "disagree": 0}, "on_each_pair's_order": {"agree": 1, "disagree": 0}, "mean_difference": -0.08, "mean_absolute_difference_as_percent_of_the_mean_size": 37.0, "mean_absolute_difference_in_changes_between_members_as_percent_of_their_mean_size": 37.0}, "rev-vdW-DF2 against r²SCAN+rVV10": {"on_each_member's_sign": {"agree": 2, "disagree": 0}, "on_each_pair's_order": {"agree": 1, "disagree": 0}, "mean_difference": 0.125, "mean_absolute_difference_as_percent_of_the_mean_size": 27.2, "mean_absolute_difference_in_changes_between_members_as_percent_of_their_mean_size": 16.3}, "ωB97M-V against r²SCAN+rVV10": {"on_each_member's_sign": {"agree": 2, "disagree": 0}, "on_each_pair's_order": {"agree": 1, "disagree": 0}, "mean_difference": 0.085, "mean_absolute_difference_as_percent_of_the_mean_size": 20.7, "mean_absolute_difference_in_changes_between_members_as_percent_of_their_mean_size": 20.7}, "RPBE against r²SCAN+rVV10": {"on_each_member's_sign": {"agree": 1, "disagree": 1}, "on_each_pair's_order": {"agree": 1, "disagree": 0}, "mean_difference": 1.08, "mean_absolute_difference_as_percent_of_the_mean_size": 234.8, "mean_absolute_difference_in_changes_between_members_as_percent_of_their_mean_size": 54.3}}}, {"quantity": "the reaction energy, in eV", "methods_and_checks": ["Plane-wave PAW DFT on slabs in the DFT code, with no zero-point terms. A learned potential proposed the structures, r²SCAN+rVV10 converged them, and any other method is a single point on those. This sort of step hasn't been checked against measurements. Where 17 of our saddles' energies from the gas were set against experiments, mostly for small molecules on silicon and metals, r²SCAN+rVV10 was off by 0.38 eV on average (70% of their mean size), and too low in 16. On the same structures the error was 0.30 eV (55%) in rev-vdW-DF2, 0.28 eV (51%) in RPBE. RPBE has no dispersion term, so can put a state that dispersion binds, as it does a large adsorbed molecule, far too high. The methods' agreement is therefore also counted without it."], "members": [{"member": "Mg(C₅H₅)₂(g) + NH₂* → NH(MgC₅H₅)* + C₅H₆(g)", "note": "Its own record lists a doubt. Its path starts with a bond already parted, so its barrier may be only a later part's.", "r²SCAN+rVV10": 0.0, "HSE06-D3(BJ)": -0.18, "rev-vdW-DF2": -0.08, "RPBE": 0.09, "ωB97M-V": -0.08}, {"member": "NH₃(g) + CH₃* → NH₂* + CH₄(g)", "note": "Its own record lists a doubt.", "r²SCAN+rVV10": -0.89, "HSE06-D3(BJ)": -0.81, "rev-vdW-DF2": -0.83, "RPBE": -0.74, "ωB97M-V": -0.82}], "agreement": {"margin": 0.03, "all methods but RPBE": {"on_each_member's_sign": {"agree": 1, "disagree": 0, "too_close_to_tell": 1}, "on_each_pair's_order": {"agree": 1, "disagree": 0}}, "all methods": {"on_each_member's_sign": {"agree": 1, "disagree": 1}, "on_each_pair's_order": {"agree": 1, "disagree": 0}}, "HSE06-D3(BJ) against r²SCAN+rVV10": {"on_each_member's_sign": {"agree": 1, "disagree": 0, "too_close_to_tell": 1}, "on_each_pair's_order": {"agree": 1, "disagree": 0}, "mean_difference": -0.05, "mean_absolute_difference_as_percent_of_the_mean_size": 29.2, "mean_absolute_difference_in_changes_between_members_as_percent_of_their_mean_size": 29.2}, "rev-vdW-DF2 against r²SCAN+rVV10": {"on_each_member's_sign": {"agree": 1, "disagree": 0, "too_close_to_tell": 1}, "on_each_pair's_order": {"agree": 1, "disagree": 0}, "mean_difference": -0.01, "mean_absolute_difference_as_percent_of_the_mean_size": 15.7, "mean_absolute_difference_in_changes_between_members_as_percent_of_their_mean_size": 15.7}, "ωB97M-V against r²SCAN+rVV10": {"on_each_member's_sign": {"agree": 1, "disagree": 0, "too_close_to_tell": 1}, "on_each_pair's_order": {"agree": 1, "disagree": 0}, "mean_difference": -0.005, "mean_absolute_difference_as_percent_of_the_mean_size": 16.9, "mean_absolute_difference_in_changes_between_members_as_percent_of_their_mean_size": 16.9}, "RPBE against r²SCAN+rVV10": {"on_each_member's_sign": {"agree": 1, "disagree": 0, "too_close_to_tell": 1}, "on_each_pair's_order": {"agree": 1, "disagree": 0}, "mean_difference": 0.12, "mean_absolute_difference_as_percent_of_the_mean_size": 27.0, "mean_absolute_difference_in_changes_between_members_as_percent_of_their_mean_size": 6.7}}}]}